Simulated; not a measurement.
{"formula": "PbSn2I6", "space_group": "R-3m", "property": "effective masses", "method": {"name": "r²SCAN+rVV10 without spin–orbit coupling or phonons, as the bare bands' conductivity masses, averaged over each edge's carriers at 300 K", "program": "The DFT code and BoltzTraP2 26.3.1", "known_error": "Without spin–orbit coupling, masses in compounds of Tl, Pb, Bi, Po or At can be far off, and in our tests on two lead chalcogenides were about four times the measured ones or more."}, "notes": ["A carrier's mass is the harmonic mean over directions.", "The distance to the next band is the least at one k-point, among the states within 0.1 eV of the edge.", "A density-of-states mass gives the effective density of states at 300 K, and can lie under the conductivity mass where a band isn't parabolic.", "Spin–orbit coupling on its heavy atoms can change the masses markedly.", "Coordinates of k are in the reciprocal axes of the conventional cell.", "The remaining notes are on the crystal's structure and ground state.", "Without spin–orbit coupling, the gap in r²SCAN+rVV10 of a halide of Tl or Pb is typically about 10% too narrow.", "With spin–orbit coupling a gap in r²SCAN+rVV10 is usually too narrow, so it needn't be nearer the real one than the gap without."], "values": {"electron_mass_mₑ": 0.41, "electron_masses_by_direction_mₑ": {"in the ab plane": 0.28, "along c": 9.9}, "electron_density_of_states_mass_mₑ": 0.53, "effective_density_of_conduction_states_at_300_K_per_cm3": 9.7e+18, "conduction_bottom_at": "zone-boundary point k = (0, 0, 1.5)", "distance_to_the_next_conduction_band_eV": 0.09, "hole_mass_mₑ": 2.6, "hole_masses_by_direction_mₑ": {"in the ab plane": 2.8, "along c": 2.3}, "hole_density_of_states_mass_mₑ": 2.0, "effective_density_of_valence_states_at_300_K_per_cm3": 7.3e+19, "valence_top_at": "zone-boundary point k = (0, 0, 1.5)", "distance_to_the_next_valence_band_eV": 0.08}, "structure": {"cell": {"a": 4.501, "c": 63.421}, "sites": [["Pb", "3a", 0, 0, 0], ["Sn", "6c", 0, 0, 0.4449], ["I", "6c", 0, 0, 0.0825], ["I", "6c", 0, 0, 0.1926], ["I", "6c", 0, 0, 0.3031]], "relaxed_in": "r²SCAN+rVV10", "starting_structure": "a calculated one, made by putting other elements into a structure from the Materials Project or the Crystallography Open Database and relaxing it with the learned potential PET-OMat"}, "ground_state": {"method": "r²SCAN+rVV10", "program": "dft", "energy_above_hull_meV_per_atom": 0, "magnetic_order": "none"}, "run_times": {"this_property": ["r²SCAN+rVV10 single point with band energies (9 atoms, 25 k-points, bands at 24 k-points): 19 s on 4 vCPUs (Intel Xeon).", "r²SCAN+rVV10 single point with band energies, 5 runs (9 atoms, 25 k-points): from 14 s (bands at 57 k-points) to 34 s (bands at 199 k-points) on 16 vCPUs (Intel Xeon), summing to 1.9 min.", "BoltzTraP2, band interpolation and Boltzmann transport (9 atoms, 5 bands, 397 irreducible k-points): 11 s on 4 vCPUs (Intel Xeon).", "Together these used 32 vCPU-minutes."]}}